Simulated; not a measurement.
{"series": "A molecule parts over two of the surface's atoms (the etchant: HF; the surface: AlN(0001), with OH on three in four of the top Al atoms and H₂O on the rest; the atoms to which its halves are drawn: Al and OH)", "what_changes": "the proton's relay", "about": "These values are gathered from the members' own records, and the series may have further members that aren't given here. A pair of members is compared in the methods that have both. The methods disagree on it if two put it in opposite orders, each by more than any stated margin, and it's otherwise too close to tell if one is within that margin. Signs are counted likewise. A percentage is null where the mean size is within the margin. Agreement between methods doesn't show that they're right.", "quantities": [{"quantity": "the barrier from the lowest earlier minimum on the surface to the saddle, in eV"}, {"quantity": "the largest rise on the whole way from the reactants to the products, any desorption included, in eV", "methods_and_checks": ["Plane-wave PAW DFT on slabs in VASP 6.6.1, with no zero-point terms. A learned potential proposed the structures, r²SCAN+rVV10 converged them, and any other method is a single point on those. This sort of step hasn't been checked against measurements. Where 17 saddles from the same search were set against experiments, mostly for small molecules on silicon and metals, r²SCAN+rVV10's energy from the gas was off by 0.38 eV on average (70% of their mean size), and too low in 16. These checks, and any counts of repeated searches, are from calculations in our DFT code, another code. The quickest 26 of 28 steps that were searched afresh in both codes had the same sort of outcome, though in one a search found only a part of the path. Their r²SCAN+rVV10 barriers and other energies differed by a mean 0.018 eV (under 2%), and by at most 0.05 eV but for two reaction energies (0.13 and 0.28 eV), whose searches probably found different products. The other 2 weren't compared. RPBE has no dispersion term, so can put a state that dispersion binds, as it does a large adsorbed molecule, far too high. The methods' agreement is therefore also counted without it."]}, {"quantity": "the saddle's energy from the gas, in eV", "methods_and_checks": ["Plane-wave PAW DFT on slabs in VASP 6.6.1, with no zero-point terms. A learned potential proposed the structures, r²SCAN+rVV10 converged them, and any other method is a single point on those. This sort of step hasn't been checked against measurements. Where 17 saddles from the same search were set against experiments, mostly for small molecules on silicon and metals, r²SCAN+rVV10's energy from the gas was off by 0.38 eV on average (70% of their mean size), and too low in 16. These checks, and any counts of repeated searches, are from calculations in our DFT code, another code. The quickest 26 of 28 steps that were searched afresh in both codes had the same sort of outcome, though in one a search found only a part of the path. Their r²SCAN+rVV10 barriers and other energies differed by a mean 0.018 eV (under 2%), and by at most 0.05 eV but for two reaction energies (0.13 and 0.28 eV), whose searches probably found different products. The other 2 weren't compared. RPBE has no dispersion term, so can put a state that dispersion binds, as it does a large adsorbed molecule, far too high. The methods' agreement is therefore also counted without it."]}, {"quantity": "the adsorption energy, in eV", "methods_and_checks": ["Plane-wave PAW DFT on slabs in VASP 6.6.1, with no zero-point terms. A learned potential proposed the structures, r²SCAN+rVV10 converged them, and any other method is a single point on those. This sort of step hasn't been checked against measurements. Where 17 saddles from the same search were set against experiments, mostly for small molecules on silicon and metals, r²SCAN+rVV10's energy from the gas was off by 0.38 eV on average (70% of their mean size), and too low in 16. These checks, and any counts of repeated searches, are from calculations in our DFT code, another code. The quickest 26 of 28 steps that were searched afresh in both codes had the same sort of outcome, though in one a search found only a part of the path. Their r²SCAN+rVV10 barriers and other energies differed by a mean 0.018 eV (under 2%), and by at most 0.05 eV but for two reaction energies (0.13 and 0.28 eV), whose searches probably found different products. The other 2 weren't compared. RPBE has no dispersion term, so can put a state that dispersion binds, as it does a large adsorbed molecule, far too high. The methods' agreement is therefore also counted without it."], "members": [{"member": "HF", "note": "Its own record lists a doubt. Its path starts with one bond already parted, for which no saddle was located.", "r²SCAN+rVV10": -1.73, "HSE06-D3(BJ)": -1.56, "rev-vdW-DF2": -1.59, "RPBE": -0.84}, {"member": "H₂O", "note": "Its own record lists a doubt.", "r²SCAN+rVV10": -1.15, "HSE06-D3(BJ)": -1.03, "rev-vdW-DF2": -1.04, "RPBE": -0.43}], "agreement": {"margin": 0.03, "all methods but RPBE": {"on_each_member's_sign": {"agree": 2, "disagree": 0}, "on_each_pair's_order": {"agree": 1, "disagree": 0}}, "all methods": {"on_each_member's_sign": {"agree": 2, "disagree": 0}, "on_each_pair's_order": {"agree": 1, "disagree": 0}}, "HSE06-D3(BJ) against r²SCAN+rVV10": {"on_each_member's_sign": {"agree": 2, "disagree": 0}, "on_each_pair's_order": {"agree": 1, "disagree": 0}, "mean_difference": 0.145, "mean_absolute_difference_as_percent_of_the_mean_size": 10.1, "mean_absolute_difference_in_changes_between_members_as_percent_of_their_mean_size": 8.6}, "rev-vdW-DF2 against r²SCAN+rVV10": {"on_each_member's_sign": {"agree": 2, "disagree": 0}, "on_each_pair's_order": {"agree": 1, "disagree": 0}, "mean_difference": 0.125, "mean_absolute_difference_as_percent_of_the_mean_size": 8.7, "mean_absolute_difference_in_changes_between_members_as_percent_of_their_mean_size": 5.2}, "RPBE against r²SCAN+rVV10": {"on_each_member's_sign": {"agree": 2, "disagree": 0}, "on_each_pair's_order": {"agree": 1, "disagree": 0}, "mean_difference": 0.805, "mean_absolute_difference_as_percent_of_the_mean_size": 55.9, "mean_absolute_difference_in_changes_between_members_as_percent_of_their_mean_size": 29.3}}}, {"quantity": "the reaction energy, in eV", "methods_and_checks": ["Plane-wave PAW DFT on slabs in VASP 6.6.1, with no zero-point terms. A learned potential proposed the structures, r²SCAN+rVV10 converged them, and any other method is a single point on those. This sort of step hasn't been checked against measurements. Where 17 saddles from the same search were set against experiments, mostly for small molecules on silicon and metals, r²SCAN+rVV10's energy from the gas was off by 0.38 eV on average (70% of their mean size), and too low in 16. These checks, and any counts of repeated searches, are from calculations in our DFT code, another code. The quickest 26 of 28 steps that were searched afresh in both codes had the same sort of outcome, though in one a search found only a part of the path. Their r²SCAN+rVV10 barriers and other energies differed by a mean 0.018 eV (under 2%), and by at most 0.05 eV but for two reaction energies (0.13 and 0.28 eV), whose searches probably found different products. The other 2 weren't compared. RPBE has no dispersion term, so can put a state that dispersion binds, as it does a large adsorbed molecule, far too high. The methods' agreement is therefore also counted without it. A relay comes back unchanged, so it can't change this energy. Any differences here only show which forms of the surface and the product each case's search found."], "members": [{"member": "HF", "note": "Its own record lists a doubt. It's to the lowest product found. The path's own is -0.41 eV in r²SCAN+rVV10.", "r²SCAN+rVV10": -0.52, "HSE06-D3(BJ)": -0.47, "rev-vdW-DF2": -0.49, "RPBE": -0.63}, {"member": "H₂O", "note": "Its own record lists a doubt. It's to the lowest product found. The path's own is -0.42 eV in r²SCAN+rVV10.", "r²SCAN+rVV10": -0.52, "HSE06-D3(BJ)": -0.47, "rev-vdW-DF2": -0.49, "RPBE": -0.62}, {"member": "NH₃", "note": "Its own record lists a doubt. It's to the lowest product found. The path's own is -0.29 eV in r²SCAN+rVV10.", "r²SCAN+rVV10": -0.52, "HSE06-D3(BJ)": -0.47, "rev-vdW-DF2": -0.49, "RPBE": -0.63}], "agreement": {"margin": 0.03, "all methods but RPBE": {"on_each_member's_sign": {"agree": 3, "disagree": 0}, "on_each_pair's_order": {"agree": 0, "disagree": 0, "too_close_to_tell": 3}}, "all methods": {"on_each_member's_sign": {"agree": 3, "disagree": 0}, "on_each_pair's_order": {"agree": 0, "disagree": 0, "too_close_to_tell": 3}}, "HSE06-D3(BJ) against r²SCAN+rVV10": {"on_each_member's_sign": {"agree": 3, "disagree": 0}, "on_each_pair's_order": {"agree": 0, "disagree": 0, "too_close_to_tell": 3}, "mean_difference": 0.05, "mean_absolute_difference_as_percent_of_the_mean_size": 9.6, "mean_absolute_difference_in_changes_between_members_as_percent_of_their_mean_size": null}, "rev-vdW-DF2 against r²SCAN+rVV10": {"on_each_member's_sign": {"agree": 3, "disagree": 0}, "on_each_pair's_order": {"agree": 0, "disagree": 0, "too_close_to_tell": 3}, "mean_difference": 0.03, "mean_absolute_difference_as_percent_of_the_mean_size": 5.8, "mean_absolute_difference_in_changes_between_members_as_percent_of_their_mean_size": null}, "RPBE against r²SCAN+rVV10": {"on_each_member's_sign": {"agree": 3, "disagree": 0}, "on_each_pair's_order": {"agree": 0, "disagree": 0, "too_close_to_tell": 3}, "mean_difference": -0.107, "mean_absolute_difference_as_percent_of_the_mean_size": 20.5, "mean_absolute_difference_in_changes_between_members_as_percent_of_their_mean_size": null}}}]}